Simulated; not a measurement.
{"formula": "ZrNbC2", "space_group": "R-3m", "property": "electron–phonon coupling and superconductivity", "method": {"name": "Harmonic phonons and their coupling to the electrons by linear response in r²SCAN, without spin–orbit coupling, and then the isotropic Eliashberg equations, with an assumed μ* of 0.13, the conventional value (arXiv:cond-mat/9604124), which we take at the phonons' root mean square energy", "program": "dft", "known_error": "In our tests on 39 superconductors it gave 0.3 to 5.5 times the measured transition temperature, and typically 1.3 times, on 20 its λ was typically 1.5 times the value inferred from experiment, and a few metals that hardly superconduct, or don't, got transitions of up to 12 K."}, "notes": ["The mesh of phonons stands for a supercell 13 Å wide. The electrons' smearing of 0.4 eV, with which the phonons were calculated, can hide a weak charge-density wave. For the sums over the Fermi surface, the phonons and their coupling were interpolated onto a much denser mesh.", "Our own script gets the gap at 0 K, which is Δ and not 2Δ, from the isotropic transition by Mitrović's fit, the coherence length from that gap, and the penetration depth from λ and the plasma energy, as means over directions for a crystal without defects."], "caution": "Some of these results are doubtful; see the notes after them.", "structure": {"cell": {"a": 3.24, "c": 15.938}, "sites": [["Zr", "3a", 0, 0, 0], ["Nb", "3b", 0, 0, 0.5], ["C", "6c", 0, 0, 0.2461]], "relaxed_in": "r²SCAN", "starting_structure": "a calculated one from the Materials Project"}, "values": {"electron_phonon_coupling_lambda": 0.64, "lambda_by_the_element_that_moves": {"Zr": 0.17, "Nb": 0.25, "C": 0.23}, "three_lowest_branches_share_of_lambda_percent": 41, "most_strongly_coupled_share_of_the_zone_that_gives_half_of_lambda_percent": 39, "superconducting_temperature_K": 6.6, "superconducting_temperature_at_other_mu_star_K": {"0.10": 9.4, "0.16": 4.4}, "superconducting_temperature_anisotropic_K": 6.9, "superconducting_temperature_by_mcmillans_formula_K": 7.7, "superconducting_temperature_by_allen_and_dynes_formula_K": 7.9, "superconducting_gap_meV": 1.0, "gap_spread_percent": 32, "london_penetration_depth_nm": 44, "coherence_length_nm": 88, "sommerfeld_coefficient_with_phonon_enhancement_mJ_per_K2_per_mol_of_formula_units": 4.7, "states_of_both_spins_at_fermi_level_per_eV_per_atom": 0.3, "plasma_energy_eV": 5.7, "root_mean_square_fermi_speed_1e6_m_per_s": 0.7, "coupling_weighted_logarithmic_mean_phonon_energy_meV": 32, "coupling_weighted_root_mean_square_phonon_energy_meV": 45, "lambda_times_mean_square_phonon_energy_meV2": 1300, "phonon_energy_below_which_half_of_lambda_lies_meV": 27, "highest_phonon_energy_meV": 84}, "ground_state": {"method": "r²SCAN", "program": "dft", "energy_above_hull_meV_per_atom": 0, "magnetic_order": "none"}, "notes_on_the_results": {"notes": ["The anisotropic transition temperature is from equations that let the gap vary over the Fermi surface, and follow the density of states away from the Fermi level. At a quarter of that temperature, the middle 90% of the states at the Fermi level have gaps of 0.90 to 1.24 meV, a spread of 32% of their mean.", "With an eighth of the points on the mesh for the Fermi surface, λ comes out 1% lower, and the transition 0.3 K lower. The full mesh's density of states is within 3% of the converged one. The phonons' own mesh wasn't refined."]}, "run_times": {"this_property": ["r²SCAN single point (4 atoms, 196 k-points): 10 s on 4 vCPUs (AMD EPYC 7R43).", "r²SCAN relaxation, 2 runs (4 atoms): 8 s (864 k-points, 4 steps) and 16 s (4,000 k-points, 3 steps) on 4 vCPUs (Intel Xeon 6975P-C).", "r²SCAN DFPT electron–phonon coupling with its ground state, Boltzmann resistivity and Eliashberg equations (4 atoms, 864 k-points, 32-point q-mesh, 16,384-point fine k- and q-mesh): 15 min on 16 vCPUs (AMD EPYC).", "Together these used 4.1 vCPU-hours."]}}